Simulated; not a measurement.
{"formula": "C17H15BrO", "space_group": "C2", "property": "orbital make-up of the electronic states", "method": {"name": "r²SCAN+rVV10, with Löwdin's projections of the states", "program": "our DFT code", "known_error": "In our tests on 61 crystals, our DFT code and VASP agreed within 0.05 eV on a centre and 1 point on a share nine times in ten, but another choice of orbitals often changes a share by 10 to 60% of itself, and typically moves a centre by 0.1 eV, or by 0.3 for an early metal's d and 0.7 for a metal's p."}, "notes": ["Our DFT code projects the states on free atoms' orbitals, made orthogonal by Löwdin's method, and our own script averages over energy, so counts and shares are approximate.", "A shell's centre is the mean energy of the middle 80% of its filled states, over all its element's atoms, and its marks are the means around their 10% and 90% points. Its count includes its share of the bonds, so a formally empty shell has one too.", "What a shell has below the lowest energy that is counted, as in the 2s bands of N, O and F, is left out, so its count can be short.", "Energies are from the valence-band top, and states are counted down to −12 eV. A shell may have gaps between its marks, so its centre is a mean and needn't be a level. Weight in a distant band can pull a mark far out, and the centre too.", "The shares of the highest filled and the lowest empty state are means over any states that are degenerate with them. Those within 0.3 eV can differ, since a flatter band nearby can outweigh that state.", "The rest of the states lies in shells that aren't named, such as most elements' outer s, or in no orbital, as between the atoms.", "These states are calculated without spin–orbit coupling, which would split Br 4p.", "The remaining notes are on the crystal's structure and ground state.", "In a crystal of molecules, the gap in r²SCAN+rVV10 was typically 35 to 45% narrower than by G₀W₀ in our tests."], "structure": {"cell": {"a": 18.609, "b": 5.952, "c": 11.969, "beta": 94.5}, "sites": [["C", "4c", 0.0073, 0, 0.1642], ["C", "4c", 0.0546, 0.7824, 0.1721], ["C", "4c", 0.0536, 0.7886, 0.3852], ["C", "4c", 0.0609, 0.1044, 0.2505], ["C", "4c", 0.0931, 0.8766, 0.2858], ["C", "4c", 0.0958, 0.5528, 0.014], ["C", "4c", 0.1, 0.753, 0.0751], ["C", "4c", 0.1351, 0.5224, 0.921], ["C", "4c", 0.146, 0.9216, 0.0415], ["C", "4c", 0.1728, 0.8601, 0.3128], ["C", "4c", 0.1804, 0.6921, 0.8882], ["C", "4c", 0.18, 0.3294, 0.6305], ["C", "4c", 0.1861, 0.8912, 0.9494], ["C", "4c", 0.2094, 0.0319, 0.3733], ["C", "4c", 0.2111, 0.6696, 0.2843], ["C", "4c", 0.2168, 0.518, 0.5979], ["C", "4c", 0.2152, 0.1534, 0.6876], ["H", "4c", 0.0003, 0.0864, 0.0838], ["H", "4c", -0.0049, 0.8015, 0.369], ["H", "4c", 0.0244, 0.6295, 0.1851], ["H", "4c", 0.0457, 0.9751, 0.8045], ["H", "4c", 0.0674, 0.6124, 0.3991], ["H", "4c", 0.0612, 0.4199, 0.0407], ["H", "4c", 0.0698, 0.8851, 0.4605], ["H", "4c", 0.1308, 0.3658, 0.8746], ["H", "4c", 0.1515, 0.0785, 0.0878], ["H", "4c", 0.1802, 0.1792, 0.3975], ["H", "4c", 0.1831, 0.5323, 0.2403], ["H", "4c", 0.1889, 0.6526, 0.5514], ["H", "4c", 0.1854, 0.0062, 0.7105], ["H", "4c", 0.2119, 0.6666, 0.8168], ["H", "4c", 0.2221, 0.0234, 0.9261], ["O", "4c", 0.0776, 0.2956, 0.273], ["Br", "4c", 0.0783, 0.3125, 0.5996]], "relaxed_in": "r²SCAN+rVV10", "starting_structure": "a measured one from the Crystallography Open Database"}, "values": {"filled_shells": {"C 2p": {"electrons_per_atom": 2.8, "centre_eV": -4.49, "lower_mark_eV": -9.1, "upper_mark_eV": -0.8}, "H 1s": {"electrons_per_atom": 0.7, "centre_eV": -5.43, "lower_mark_eV": -9.9, "upper_mark_eV": -2.7}, "O 2p": {"electrons_per_atom": 4.6, "centre_eV": -3.9, "lower_mark_eV": -6.8, "upper_mark_eV": -0.2}, "Br 4p": {"electrons_per_atom": 5.0, "centre_eV": -2.31, "lower_mark_eV": -5.4, "upper_mark_eV": -0.8}}, "shares_within_0.3_eV_of_the_valence_band_top_percent": {"C 2p": 58, "O 2p": 28, "Br 4p": 10, "H 1s": 2, "the rest": 2}, "shares_within_0.3_eV_of_the_conduction_band_bottom_percent": {"C 2p": 64, "O 2p": 18, "H 1s": 9, "the rest": 8}, "shares_of_the_highest_filled_state_percent": {"C 2p": 57, "O 2p": 28, "Br 4p": 10, "H 1s": 2, "the rest": 2}, "shares_of_the_lowest_empty_state_percent": {"C 2p": 56, "O 2p": 24, "H 1s": 12, "the rest": 8}}, "ground_state": {"method": "r²SCAN+rVV10", "program": "our DFT code", "energy_above_hull_meV_per_atom": 193, "magnetic_order": "none"}, "notes_on_the_results": {"notes": ["The remaining notes are on the crystal's structure and ground state.", "Its volume ends 5% smaller than in the measured structure from which it began. The calculation leaves out thermal and zero-point expansion."]}, "run_times": {"this_property": ["Our DFT code, r²SCAN+rVV10 single point with density of states (68 atoms, 75 k-points, 500-point k-mesh for the density of states): 8.0 min on 16 vCPUs (Intel Xeon)."]}}